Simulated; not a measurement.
{"formula": "Na3Bi3USe8", "space_group": "R-3m", "property": "Bader charges", "method": {"name": "r²SCAN+rVV10, with Bader's analysis of the density", "program": "our DFT code", "known_error": "In our tests on over 100 crystals, our DFT code's and VASP's mean charges of an element differed by 0.01 e in the median, and by about 0.3 e at most, in perchlorates, where our DFT code's match a calculation with all the electrons."}, "notes": ["A Bader charge is not an oxidation state: in a salt it's usually smaller, and in an alloy it also counts how the atoms share the space.", "Our own script averages the atoms' charges, and gives any maximum of the density on a bond between two like atoms of a non-metal or metalloid to those atoms.", "The values leave out spin–orbit coupling.", "The remaining notes are on the crystal's structure and ground state.", "A partly filled 5f shell has several states in r²SCAN, and a calculation can end in one that is up to 0.1 eV per atom above the lowest, with another gap and another ranking of the magnetic orders.", "The ground state's moments on uranium are the spins alone, without the orbital moments that spin–orbit coupling brings. The real moments on uranium, and their order, may be quite different, or they may vanish.", "r²SCAN puts the filled 5f levels of uranium too high and the empty ones too low, so the real gap may be much wider than r²SCAN's.", "The ground state's band edges weren't searched for again with spin–orbit coupling, so its gap with that may be too wide. The ground state's two gaps alone don't show whether spin–orbit coupling has inverted the bands.", "With spin–orbit coupling a gap in r²SCAN+rVV10 is usually too narrow, unless the bands are inverted, so it needn't be nearer the real one than the gap without.", "r²SCAN+rVV10 can choose the wrong magnetic order, or give one to a crystal that really has none."], "caution": "The crystal's structure or ground state is in some doubt; see the notes after the results.", "structure": {"cell": {"a": 8.36, "c": 20.846}, "sites": [["Na", "9d", 0.5, 0, 0.5], ["Bi", "9e", 0.5, 0, 0], ["U", "3a", 0, 0, 0], ["Se", "6c", 0, 0, 0.2522], ["Se", "18h", 0.1622, 0.8378, 0.078]], "relaxed_in": "r²SCAN+rVV10", "starting_structure": "a calculated one from the Alexandria database"}, "values": {"mean_charges_e": {"Na": 0.86, "Bi": 1.2, "U": 1.97, "Se": -1.02}, "mean_basin_volumes_Å3": {"Na": 9.7, "Bi": 23.4, "U": 20.8, "Se": 37.2}}, "ground_state": {"method": "r²SCAN+rVV10", "program": "our DFT code", "energy_above_hull_meV_per_atom": 16, "magnetic_order": "antiferromagnetic"}, "notes_on_the_results": {"notes": ["The remaining notes are on the crystal's structure and ground state.", "In its magnetic order, a distortion strains the crystal by up to 0.3%, which is averaged out in the structure that is given."]}, "run_times": {"this_property": ["Our DFT code, r²SCAN+rVV10 single point with Bader charges (30 atoms, 60 k-points, spin-polarised): 7.1 min on 16 vCPUs (Intel Xeon)."]}}